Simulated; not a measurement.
{"material": "amorphous Sb₃₂Se₆₈", "family": "infrared chalcogenide glasses", "design": {"base": "Se", "second": "Sb", "second_percent": 32, "third": null, "third_percent": 0, "fourth": null, "fourth_percent": 0}, "nominal_atomic_percent": {"Sb": 32.0, "Se": 68.0}, "method": "A learned potential (a NEP) made 4 melts of about 100 atoms at 1400 K. The DFT code then cooled them on r²SCAN+rVV10's own forces, from 1200 to 300 K at 14 K/ps under 0.3 GPa, at Γ, with large-core PAW datasets, a cutoff of 300 eV, a smearing of 0.15 eV, steps of 10 fs and a loose convergence of the electrons. It then relaxed the atoms and the volume at 0 K, with its usual datasets. The load was chosen to bring six trial glasses near their measured densities when a learned potential cooled them. So fast a quench leaves more disorder than a real glass has, and the composition may really crystallise or unmix. The DFT code calculated the cells in r²SCAN+rVV10 at Γ, without spin. A cell counts as relaxed if no force is over 0.15 eV/Å. A learned potential proposes how the ions follow a strain or a field, and directions in which it slides are pinned. That can leave one cell's modulus a fifth too high. The moduli are Voigt's averages, an upper bound. Neighbours are counted within 0.4 Å of the sum of their covalent radii but not across four-membered rings, and their means are over the atoms. The mean bond length averages each kind of bond's median. The formation energy is from the elements' crystals, in the same build and at the same cutoff but on their own k-meshes, with no correction. The electrons' responses are plain r²SCAN's. ε∞ and the Born charges are by perturbation theory, on a shifted 2×2×2 mesh. The spectrum is the DFT code's, of independent electrons on a 2×2×2 mesh, with the empty bands raised by HSE06's shift. Tauc's line is fitted where α is 100,000 to 400,000 per cm. The index is at 1550 nm, from that spectrum alone. The index leaves out the defects' absorption, below the Tauc gap or under 0.25 eV in r²SCAN. From that cut up to the foot of the range of Tauc's fit, or to 0.2 eV above the cut if that is higher, ε₂ is capped by a curve of Tauc's form, (1 − cut/E)², which is scaled to meet the spectrum there, so that ε₂ falls to zero with no step. That shape is a choice. The index's standard error holds the cut and the cap still. A nearly gapless cell's index can be a fifth from the others'. In plain r²SCAN the mean gap of the cells is 1.25 eV at Γ, but 1.14 eV on the spectrum's mesh, so a gap at Γ can overstate a cell's band gap.", "check_against_measurements": "None of these values has been checked against measurements.", "density_g_per_cm3": {"mean": 4.928, "standard_error": 0.015, "cells": 4}, "youngs_modulus_gpa": null, "refractive_index": {"mean": 3.025, "standard_error": 0.034, "cells": 4}, "static_dielectric_constant": {"mean": 17.965, "standard_error": 0.908, "cells": 4}, "tauc_gap_ev": {"mean": 1.492, "standard_error": 0.022, "cells": 4}, "mean_coordination": {"mean": 2.365, "standard_error": 0.01, "cells": 4}, "mean_bond_length_angstrom": {"mean": 2.579, "standard_error": 0.003, "cells": 4}, "formation_energy_ev_per_atom": {"mean": -0.13, "standard_error": 0.001, "cells": 4}, "reuss_lower_bound_on_youngs_modulus_gpa": null, "neighbours": {"Sb": {"Se": {"number": 3.07, "median_distance_angstrom": 2.624}}, "Se": {"Sb": {"number": 1.445, "median_distance_angstrom": 2.624}, "Se": {"number": 0.588, "median_distance_angstrom": 2.361}}}, "spectrum": {"note": "Near and below the gap it includes the defect states that so fast a quench leaves. There one cell's transition can dominate, and so coarse a mesh can exaggerate it.", "photon_energy_ev": [0.5, 1.0, 1.5, 2.0, 2.5, 3.0, 3.5, 4.0, 4.5], "epsilon_2": [0.0, 0.0, 0.133, 2.708, 7.136, 10.38, 11.937, 11.921, 11.204]}, "each_cells_hse06_gap_between_levels_at_gamma_ev": [1.734, 1.613, 1.633, 1.642], "hse06_shift_of_the_spectrum_ev": 0.434, "each_cells_refractive_index": [2.925, 3.056, 3.04, 3.079], "notes_on_the_results": {"why_null": "Values of youngs_modulus_gpa and reuss_lower_bound_on_youngs_modulus_gpa that aren't known to be sound are left out.", "remarks": ["HSE06's highest filled and lowest empty levels at Γ may be a defect's.", "HSE06's shift is how much further apart it puts the six levels on each side of the gap, on average, than r²SCAN does.", "Tauc's line is fitted to the cells' mean r²SCAN spectrum of independent electrons, raised by HSE06's shift, where α is 100,000 to 400,000 cm⁻¹.", "The cells that have a spectrum have a mean density of 4.928 g/cm³.", "The index depends on the place and the shape of its cut. With a linear ramp from 0.2 eV below the cut to 0.2 eV above it, in place of the cap, it would be 3.030."]}, "run_times": ["melt and quench on a learned NEP in LAMMPS, and an anneal on PET-MAD-S 1.6, of which only 4 hot melts are used here, 6 runs (100 atoms): 782 to 1,170 s each on 4 vCPUs (AMD EPYC, Intel Xeon).", "r²SCAN+rVV10 dynamics in the DFT code, for one of a quench's four stages, 16 runs (100 atoms): 2,436 to 10,762 s each on 16 vCPUs (AMD EPYC, Intel Xeon).", "r²SCAN+rVV10 relaxation, 4 runs (100 atoms): 344 to 625 s each on 8 vCPUs (Intel Xeon).", "r²SCAN+rVV10 elastic constants in the DFT code, with the ions' moves proposed by the learned potential PET-MAD-S 1.6, 4 runs (100 atoms): 198 to 480 s each on 16 vCPUs (AMD EPYC, Intel Xeon).", "r²SCAN optical spectrum and HSE06 levels in the DFT code, 4 runs (100 atoms): 107 to 458 s each on 16 vCPUs (AMD EPYC, Intel Xeon).", "r²SCAN response to a field in the DFT code, 4 runs (100 atoms): 529 to 1,059 s each on 16 vCPUs (Intel Xeon).", "r²SCAN+rVV10 force constants in the DFT code, along moves proposed by the learned potential PET-MAD-S 1.6, 4 runs (100 atoms): 186 to 278 s each on 16 vCPUs (AMD EPYC, Intel Xeon)."]}